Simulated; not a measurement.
{"formula": "Cs3NaTi2Cl9", "space_group": "C2/m", "property": "relaxed structure and formation energy", "method": {"name": "r²SCAN+U+rVV10 (U = 1.4 eV on Ti)", "program": "dft", "known_error": "On oxides and halides with a U in our tests, it missed measured formation enthalpies by 0.03 eV per atom and volumes by 2% on average. Its competing phases and elements may have used any of our builds. Put on one zero, their energies agreed within 0.13 meV per atom in nine of ten, but about one magnetic run in fifty ended in another state."}, "notes": ["A learned potential took the relaxation's first steps, and DFT finished it. No distortion of lower symmetry was looked for, except any that an order of spins or orbitals brings, so the crystal may be unstable against one.", "The hull is built from a list of measured and predicted phases of these elements, in the same method. Most of those were relaxed by a learned potential and then loosely by DFT, which in a few left the potential's cell as it was.", "The energies of the metals with a U, and of O₂, F₂ and Cl₂, each have a shift that is fitted to measured formation enthalpies.", "The states at the Fermi level are averaged over about 0.1 eV.", "A label such as Cs1 counts that element's sites, in the structure's order.", "The formation energy is relative to bcc Cs, bcc Na, Ti's fitted energy and Cl₂'s fitted energy.", "Our list of phases has no other structure of this formula, so none was compared.", "r²SCAN+U+rVV10 can choose the wrong magnetic order, or give one to a crystal that really has none.", "With a U, an order of the d orbitals can distort a crystal far more than it really does."], "caution": "Some of these results are doubtful; see the notes after them.", "structure": {"cell": {"a": 12.587, "b": 7.258, "c": 8.916, "beta": 90.52}, "sites": [["Cs", "2a", 0, 0, 0], ["Cs", "4i", 0.3343, 0, 0.6575], ["Na", "2c", 0, 0, 0.5], ["Ti", "4i", 0.3317, 0, 0.164], ["Cl", "2b", 0, 0.5, 0], ["Cl", "4e", 0.25, 0.25, 0], ["Cl", "4i", 0.1722, 0, 0.3191], ["Cl", "8j", 0.0873, 0.2603, 0.6808]], "relaxed_in": "r²SCAN+U+rVV10 (U = 1.4 eV on Ti)", "before_relaxation": {"source": "a calculated one from the Alexandria database", "space_group": "P-3m1", "cell": {"a": 7.345, "c": 9.077}, "sites": [["Cs", "1a", 0, 0, 0], ["Cs", "2d", "1/3", "2/3", 0.3447], ["Na", "1b", 0, 0, 0.5], ["Ti", "2d", "1/3", "2/3", 0.8438], ["Cl", "3e", 0.5, 0, 0], ["Cl", "6i", 0.1763, 0.8237, 0.6865]]}}, "values": {"formation_energy_eV_per_atom": -2.145, "energy_above_hull_meV_per_atom": 19, "band_gap_eV": 0.0, "states_at_fermi_level_per_eV_per_atom": 0.19, "unenhanced_sommerfeld_coefficient_mJ_per_K2_per_mol_of_atoms": 0.44, "density_g_per_cm3": 3.41, "volume_Å3_per_atom": 27.15, "magnetic_order": "antiferromagnetic", "kind_of_order_is_decided_in_this_method": false, "net_moment_μB_per_formula_unit": 0.0, "dimensions_of_bonding": 3, "is_polar": false, "nearest_neighbours_Å": {"Ti–Cl": 2.44, "Na–Cl": 2.71, "Cs–Cl": 3.56}, "neighbours": {"Cs1": "12 Cl (2 at 3.56, 4 at 3.60 and 6 at 3.63 Å) [CsCl₁₂ cuboctahedron]", "Cs2": "12 Cl at 3.63 to 3.72 Å [CsCl₁₂ cuboctahedron]", "Na": "6 Cl at 2.71 Å [NaCl₆ octahedron]", "Ti": "6 Cl at 2.44 to 2.59 Å [TiCl₆ octahedron]", "Cl1 and Cl2": "2 Ti at 2.54 to 2.59 Å (180° apart) and 4 Cs at 3.63 to 3.72 Å", "Cl3 and Cl4": "1 Ti at 2.44 to 2.45 Å, 1 Na at 2.71 Å and 4 Cs at 3.56 to 3.65 Å"}, "lowest_mixture_of_other_formulas": [{"formula": "Cs2NaTiCl6", "space_group": "Immm", "share_of_atoms": 0.667, "formation_energy_eV_per_atom": -2.191, "structure_is_from": "our own calculations"}, {"formula": "CsTiCl3", "space_group": "P6_3/mmc", "share_of_atoms": 0.333, "formation_energy_eV_per_atom": -2.11, "structure_is_from": "the Materials Project"}], "energy_above_that_mixture_meV_per_atom": 19}, "notes_on_the_results": {"notes": ["The crystal's relaxation began in space group P-3m1 with 15 atoms in the primitive cell, and didn't keep that symmetry.", "Through its 6 Cl, Na shares corners with 6 Ti. Through its 6 Cl, Ti shares corners with 3 Na and 3 Ti (Ti–Cl–Ti 180°). That count leaves out Cs.", "The magnetic order is undecided, since the lowest states are too close to rank with confidence.", "Occupations of the d shells' natural orbitals, out of 1 for each spin, with U = 1.4 eV on Ti: Ti, majority 0.99, 0.57, 0.19, 0.17, 0.08 and minority 0.17, 0.16, 0.07, 0.06, 0.05.", "The electrons with a U may settle in several states, and this is the lowest that a search found in this cell. The orbitals with a U have less symmetry than the starting structure, and the atoms were free to follow.", "Any gap is under 0.05 eV. Its Fermi level lies about 0.4 eV above a gap of about 0.4 eV, with 2 electrons between them for every 30 atoms, and about 0.2 eV below a gap of about 0.9 eV, with 2 holes between them for every 30 atoms.", "The crystal comes out as a metal with its U, which suits insulators: a U favours moments, and an order of charges or orbitals that would open a gap can be missed."]}, "run_times": {"relaxation_and_ground_state": ["The learned potential PET-MAD, first guess at the structure, which DFT may not use (15 atoms): 10 s on 4 vCPUs (Intel Xeon).", "r²SCAN+U+rVV10 single point, 2 runs (15 atoms, 36 k-points, spin-polarised): 47 to 52 s each on 4 vCPUs.", "r²SCAN+U+rVV10 search for the lowest filling of the orbitals, 3 runs (spin-polarised, light settings): from 48 s (30 atoms, 4 k-points) to 5.6 min (15 atoms, 9 k-points) on 4 vCPUs, summing to 11 min.", "r²SCAN+U+rVV10 single point, 3 runs (15 atoms): from 14 s to 58 s (both of those: 36 k-points, spin-polarised) on 4 vCPUs, summing to 93 s.", "r²SCAN+U+rVV10 single point, 19 runs (spin-polarised): from 5 s (15 atoms, 48 k-points, light settings) to 64 s (30 atoms, 144 k-points) on 16 vCPUs, summing to 4.8 min.", "r²SCAN+U+rVV10 relaxation, 5 runs (15 atoms, spin-polarised): from 18 s (90 k-points, 5 steps) to 80 s (288 k-points, 2 steps) on 16 vCPUs, summing to 4.3 min.", "r²SCAN+U+rVV10 single point with band energies (30 atoms, 144 k-points, bands at 103 k-points, spin-polarised): 2.7 min on 16 vCPUs (Intel Xeon).", "Together these used 4.1 vCPU-hours."]}}